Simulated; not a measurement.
{"formula": "NdCuS2", "space_group": "P2_1/c", "property": "point defect", "of": {"defect": "Cu vacancy"}, "method": {"name": "HSE06 supercell at one k-point, with the atoms held where r²SCAN left them after a search in PBEsol, and corrected for its size", "program": "VASP 6.6.1, with our DFT code for the band gap and the permittivities, and pydefect 0.10.1 for the correction"}, "notes": ["Charges from +1 to −1 were calculated, in a supercell of 48 atoms whose images lie 9.7 Å apart. There, at one mean-value k-point, away from Γ, VASP relaxed six defect structures with PBEsol, and then, with r²SCAN, the best at each charge that the defect held. A relaxation stops, often at its first step in the second functional, once it is predicted to gain under 4 meV more in the first or 8 meV in the second, and that gain is counted. One that runs out of steps may have up to 50 meV left. The size correction (after Kumagai and Oba) uses a static permittivity of 16.0 to 19.3 by axis.", "A shallow level's depth isn't the hybrid's own, since the model takes its mass and permittivity from the study in r²SCAN.", "The remaining notes are on the crystal's structure and ground state.", "Nd is calculated as trivalent, with its 4f electrons held in the core, so their moment and levels are left out. Its PAW file is pslibrary's, regenerated with an added f projector that was set by agreement with VASP.", "r²SCAN puts Cu's and Ag's filled d levels too high, so such a compound's gap is typically 0.6 to 1.1 eV too narrow, and can close."], "caution": "Some of these results are doubtful; see the notes after them.", "structure": {"cell": {"a": 6.522, "b": 7.19, "c": 6.863, "beta": 97.74}, "sites": [["Nd", "4e", 0.191, 0.0514, 0.3013], ["Cu", "4e", 0.4232, 0.6594, 0.4465], ["S", "4e", 0.0861, 0.7256, 0.4983], ["S", "4e", 0.4128, 0.1154, 0.7239]], "relaxed_in": "r²SCAN", "starting_structure": "a measured one from the Crystallography Open Database"}, "values": {"host_band_gap_eV": 2.07, "stable_charges": [0, -1], "transition_levels": [{"charges": "0/-1", "above_valence_band_eV": 0.03, "below_conduction_band_eV": 2.04, "kind": "shallow acceptor"}]}, "ground_state": {"method": "r²SCAN", "program": "our DFT code", "energy_above_hull_meV_per_atom": 0, "magnetic_order_without_4f_moments": "none"}, "notes_on_the_results": {"notes": ["VASP then ran HSE06 on two of the defect's structures and on the perfect cell, with the atoms held. Those are the states that were stable in r²SCAN or might become so, and the hybrid hasn't tested any other charge. The valence-band top is the perfect cell's highest level, moved by r²SCAN's step from its k-point to the true top, and the gap of 2.1 eV is HSE06's by our DFT code. The 4f electrons of Nd are held in the core, so any band edge, level or trapping that they would bring is left out.", "As the Fermi level rises through the gap, the defect's charge goes from 0 to −1. (0/−1) is shallow: no deeper state of its hole was found, and a hydrogen-like model with a calculated band mass of 0.6 free-electron masses binds it by roughly 0.025 eV. No positive state was found to be stable in the gap.", "Counting from the valence-band top, the study from r²SCAN's energies, in the same gap, has (0/−1) shallow, about 0.025 eV from the valence-band top by a hydrogen-like model.", "At a charge of −1, its 4 nearest S (at first 2.32 to 2.49 Å away) move about 0.1 Å outwards, and its nearest Cu (at first 2.57 Å away) moves about 0.05 Å inwards.", "In HSE06 some of the charge is in a band at a charge of 0, so that state is left out.", "These further numbers aren't settled. A state at a charge of 0 isn't counted, since some of the charge is in a band. If it is counted, then by HSE06's own states, at 0 and −1, (0/−1) lies 0.03 eV above the valence-band top. The energy of so spread a hole depends on the cell. At its one k-point, the perfect crystal's highest filled level lies 0.21 eV below the valence-band top, and the hole gains up to 0.14 eV by exchange with itself.", "The remaining notes are on the crystal's structure and ground state.", "Learned potentials relaxed some other structures of this formula and put them higher, and DFT didn't calculate them, so one may still be lower."], "on_the_method": {"known_error": "This sort of defect wasn't checked systematically, but donors' levels deeper than 0.1 eV were 0.3 eV from measured ones on average, and anion vacancies' 0.5 eV."}}, "run_times": {"this_property": ["Our DFT code, r²SCAN single point (16 atoms, 36 k-points): 8 s on 4 vCPUs (AMD EPYC 9R45).", "Our DFT code, HSE06 single point with band energies (16 atoms, 54 k-points, bands at 1 k-point): 3.1 min on 16 vCPUs (AMD EPYC).", "Our DFT code, r²SCAN single point with band energies (16 atoms, 60 k-points, bands at 4 k-points): 22 s on 4 vCPUs (AMD EPYC).", "Our DFT code, r²SCAN DFPT Γ-point phonons, permittivity and Born charges with their ground state (16 atoms, 90 k-points, 384-point k-mesh for the field's response in a reduced basis): 13 min on 16 vCPUs (AMD EPYC).", "pydefect, finite-size charge corrections, 8 runs: 2 to 4 s each on 4 vCPUs (AMD EPYC), summing to 24 s.", "Its runs, timed or not, include those on the perfect crystal, and the semilocal search for the defect's structures."]}}